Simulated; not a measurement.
{"formula": "GdMgIn", "space_group": "P-62m", "property": "Bader charges", "method": {"name": "r²SCAN, with Bader's analysis of the density", "program": "our DFT code", "known_error": "In our tests on over 100 crystals, our DFT code's and VASP's mean charges of an element differed by 0.01 e in the median, and by about 0.3 e at most, in perchlorates, where our DFT code's match a calculation with all the electrons."}, "notes": ["Sites are numbered by element in the order of the structure's list, and are given only where an element's atoms differ by 0.05 e or more.", "A Bader charge is not an oxidation state: in a salt it's usually smaller, and in an alloy it also counts how the atoms share the space.", "Our own script averages the atoms' charges, and gives any maximum of the density on a bond between two like atoms of a non-metal or metalloid to those atoms.", "Electrons between the atoms, as in an electride, count as an atom's unless the density has a maximum there.", "The remaining notes are on the crystal's structure and ground state.", "r²SCAN can choose the wrong magnetic order in a metal."], "caution": "The crystal's structure or ground state is in some doubt; see the notes after the results.", "values": {"mean_charges_e": {"Gd": 1.33, "Mg": 1.33, "In": -2.66}, "charges_of_unlike_sites_e": {"In1": -2.97, "In2": -2.5}, "mean_basin_volumes_Å3": {"Gd": 22.1, "Mg": 9.0, "In": 46.8}}, "structure": {"cell": {"a": 7.581, "c": 4.692}, "sites": [["Gd", "3f", 0.4322, 0, 0], ["Mg", "3g", 0.7586, 0, 0.5], ["In", "1a", 0, 0, 0], ["In", "2d", "1/3", "2/3", 0.5]], "relaxed_in": "r²SCAN", "starting_structure": "a calculated one from the Materials Project"}, "ground_state": {"method": "r²SCAN", "program": "our DFT code", "energy_above_hull_meV_per_atom": 0, "magnetic_order": "antiferromagnetic"}, "notes_on_the_results": {"notes": ["The remaining notes are on the crystal's structure and ground state.", "In its magnetic order, a distortion strains the crystal by up to 0.2% and shifts atoms by up to 0.01 Å, which is averaged out in the structure that is given."]}, "run_times": {"this_property": ["Our DFT code, r²SCAN single point with Bader charges (18 atoms, 264 k-points, spin-polarised): 1.7 min on 16 vCPUs (AMD EPYC)."]}}